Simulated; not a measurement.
{"formula": "LaOF", "space_group": "P4/nmm", "property": "point defect", "of": {"defect": "O on F's site"}, "method": {"name": "HSE06 supercell at one k-point, with the atoms held where r²SCAN left them after a search in PBEsol, and corrected for its size", "program": "VASP 6.6.1, with our DFT code for the band gap and the permittivities, and pydefect 0.10.1 for the correction", "known_error": "This sort of defect wasn't checked systematically, but donors' levels deeper than 0.1 eV were 0.3 eV from measured ones on average, and anion vacancies' 0.5 eV; it binds localised holes less deeply than our study in r²SCAN, by up to 2 eV in the widest gaps."}, "notes": ["Charges from +1 to −1 were calculated, in a supercell of 48 atoms whose images lie 10.0 Å apart. There, at one mean-value k-point, away from Γ, VASP relaxed seven defect structures with PBEsol, and then, with r²SCAN, the best at each charge that the defect held. A relaxation stops, often at its first step in the second functional, once it is predicted to gain under 4 meV more in the first or 8 meV in the second, and that gain is counted. One that runs out of steps may have up to 50 meV left. The size correction (after Kumagai and Oba) uses a static permittivity of 11.1 to 15.7 by axis.", "Only the nearest neighbours are listed, so longer bonds may be left out.", "The remaining notes are on the crystal's structure and ground state.", "The gap in r²SCAN is typically 20 to 30% too narrow, by our tests."], "caution": "Some of these results are doubtful; see the notes after them.", "values": {"host_band_gap_eV": 6.36, "stable_charges": [0, -1], "further_charges_may_be_stable": true, "transition_levels": [{"charges": "0/-1", "above_valence_band_eV": 1.04, "below_conduction_band_eV": 5.33}]}, "structure": {"origin_choice": 2, "cell": {"a": 4.076, "c": 5.827}, "sites": [["La", "2c", 0.25, 0.25, 0.2156], ["O", "2a", 0.75, 0.25, 0], ["F", "2b", 0.75, 0.25, 0.5]], "relaxed_in": "r²SCAN", "starting_structure": "a calculated one from the Materials Project"}, "ground_state": {"method": "r²SCAN", "program": "our DFT code", "energy_above_hull_meV_per_atom": 0, "magnetic_order": "none"}, "notes_on_the_results": {"notes": ["VASP then ran HSE06 on two of the defect's structures and on the perfect cell, with the atoms held. Those are the states that were stable in r²SCAN or might become so, and the hybrid hasn't tested any other charge. The valence-band top is the perfect cell's highest level, moved by r²SCAN's step from its k-point to the true top, and the gap of 6.4 eV is HSE06's by our DFT code.", "As the Fermi level rises through the gap, the defect's charge goes from 0 to −1. (0/−1) lies 1.04 eV above the valence-band top and 5.33 eV below the conduction-band bottom. No positive state was found to be stable in the gap (but no starting structure put a second hole into the first one's distortion).", "Counting from the valence-band top, the study from r²SCAN's energies, in the same gap, has (0/−1) at 1.40 eV. That study's energy at a charge of 0 isn't plain r²SCAN's, whose self-interaction tends to spread a carrier. The trapped hole's energy is taken from its orbital, as calculated in the same structure without that carrier.", "At a charge of −1, it has 4 La at 2.49 Å, 2 O at 2.96 Å and 4 F at 2.96 Å, where F had 4 La at 2.63 Å, 4 F at 2.88 Å and 2 O at 2.91 Å. At a charge of 0, with one unpaired electron and 82% of the atoms' spin on one O, it has 4 La at 2.61 to 2.64 Å, 2 O at 2.80 to 2.86 Å and 4 F at 2.94 Å, where F had 4 La at 2.63 Å, 4 F at 2.88 Å and 2 O at 2.91 Å.", "With self-interaction taken out, the study in r²SCAN traps a hole 1.40 eV from the valence-band top, at a charge of 0. Methods can differ by half an eV or more on such a carrier, even on one structure.", "Much of the conduction-band bottom lies on La, whose 4f levels r²SCAN misplaces, so the defect's levels are less sure than usual.", "HSE06 often makes so wide a gap too narrow, by a few tenths of an eV or, in the widest, by over 2 eV, so levels may lie further from one edge or both than is given, and one just inside the true gap may be missed."]}, "run_times": {"this_property": ["Our DFT code, r²SCAN single point (6 atoms, 96 k-points): 8 s on 4 vCPUs (Intel Xeon).", "Our DFT code, HSE06 single point with band energies (6 atoms, 64 k-points, bands at 4 k-points): 23 s on 16 vCPUs (AMD EPYC).", "Our DFT code, r²SCAN single point with band energies (6 atoms, 245 k-points, bands at 4 k-points): 9 s on 4 vCPUs (Intel Xeon).", "Our DFT code, r²SCAN DFPT Γ-point phonons, permittivity and Born charges with their ground state (6 atoms, 96 k-points, further k-points of its own for the field's response): 34 s on 4 vCPUs (Intel Xeon).", "pydefect, finite-size charge corrections, 13 runs: 2 to 3 s each on 4 vCPUs, summing to 32 s.", "Its runs, timed or not, include those on the perfect crystal, and the semilocal search for the defect's structures."]}}